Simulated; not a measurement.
{"formula": "Ag2ZnSnS4", "space_group": "I-4", "property": "point defect", "of": {"defect": "Sn vacancy"}, "method": {"name": "HSE06 supercell at one k-point, with the atoms held where r²SCAN left them after a search in PBEsol, and corrected for its size", "program": "VASP 6.6.1, with our DFT code for the band gap and the permittivities, and pydefect 0.10.1 for the correction"}, "notes": ["Charges from +2 to −4 were calculated, in a supercell of 48 atoms whose images lie 10.7 Å apart. There, at one mean-value k-point, away from Γ, VASP relaxed 45 defect structures with PBEsol, and then, with r²SCAN, the best at each charge that the defect held. A relaxation stops, often at its first step in the second functional, once it is predicted to gain under 4 meV more in the first or 8 meV in the second, and that gain is counted. One that runs out of steps may have up to 50 meV left. The size correction (after Kumagai and Oba) uses a static permittivity of 9.5 to 9.9 by axis.", "VASP then ran HSE06 on six of the defect's structures and on the perfect cell, with the atoms held. Those are the states that were stable in r²SCAN or might become so, and the hybrid hasn't tested any other charge. The valence-band top is the perfect cell's highest level, moved by r²SCAN's step from its k-point to the true top, and the gap of 1.6 eV is HSE06's by our DFT code. These values leave out spin–orbit coupling, which hardly changes the ground state's gap.", "The remaining notes are on the crystal's structure and ground state.", "r²SCAN puts Cu's and Ag's filled d levels too high, so such a compound's gap is typically 0.6 to 1.1 eV too narrow, and can close."], "caution": "Some of these results are doubtful; see the notes after them.", "structure": {"cell": {"a": 5.818, "c": 10.861}, "sites": [["Ag", "2a", 0, 0, 0], ["Ag", "2c", 0, 0.5, 0.25], ["Zn", "2b", 0, 0, 0.5], ["Sn", "2d", 0, 0.5, 0.75], ["S", "8g", 0.2238, 0.2448, 0.6213]], "relaxed_in": "r²SCAN", "starting_structure": "a calculated one from the Alexandria database"}, "values": {"host_band_gap_eV": 1.63, "stable_charges": null, "transition_levels": [{"charges": "+2/-1", "above_valence_band_eV": null, "below_conduction_band_eV": null}, {"charges": "-1/-2", "above_valence_band_eV": 1.12, "below_conduction_band_eV": 0.51}]}, "ground_state": {"method": "r²SCAN", "program": "our DFT code", "energy_above_hull_meV_per_atom": 0, "magnetic_order": "none"}, "notes_on_the_results": {"notes": ["The study in r²SCAN has these doubts. The closed shell at a charge of 0 came out unstable beside a stable open one, from whose structure it wasn't started. So a lower form or spin of it may have been missed, and its energy and levels aren't settled. That charge may be the lowest in mid-gap, so the energy there isn't settled. With the Fermi level at the conduction-band bottom, Zn on Sn's site and a distant vacancy of Zn together cost 1.7 eV less, so there this vacancy may turn into such a pair. The hybrid ran only on its structures, so a level beside a charge of 0 isn't settled here either.", "As the Fermi level rises through the gap, the defect's charge seems to go from +2 to −1, then −2. (+2/−1) isn't settled, and came out 1.00 eV above the valence-band top and 0.64 eV below the conduction-band bottom. It takes more than one electron at once (negative U), and there the charge +1 lies 0.21 eV higher and 0 lies 0.65 eV higher. (−1/−2) lies 1.12 eV above the valence-band top and 0.51 eV below the conduction-band bottom.", "Counting from the valence-band top, the study from r²SCAN's energies, in the same gap, has (+2/−1) at 0.80 eV; (−1/−2) at 1.25 eV. Not all of that study's levels are settled.", "At a charge of −2, one Ag atom nearby moves 4.2 Å, into the empty site, and then has 2 S at 2.36 Å, and two S have formed a bond of 2.12 Å. At a charge of −1, with one unpaired electron and 68% of the atoms' spin on three S and one Ag, one Ag atom nearby moves 4.0 Å, into the empty site, and then has 3 S at 2.33 to 2.59 Å, and two S have formed a bond of 2.13 Å. At a charge of +2, one S atom nearby moves 2.1 Å, into the empty site, and then has 2 S at 1.99 to 2.12 Å, while one other S atom moves 1.9 Å towards the site, and 4 atoms have between them formed 3 S–S bonds of 1.99 to 2.12 Å.", "At a charge of −2 at least one starting structure didn't settle, or rearranged the whole cell, and is left out. At a charge of −2 or above, the vacancy's holes can bond the anions around it in many ways. So further starting structures brought those anions together, or moved one towards the empty site. The most promising new structures, if any, were also relaxed in r²SCAN, and count where it finds them clearly lower. A still lower one isn't ruled out.", "At a charge of −1 it has in effect become Ag on Sn's site beside a vacancy of Ag. No barrier to that change was calculated, so a plain vacancy may persist, with other levels. Only the nearest neighbours are listed, so longer bonds may be left out."], "on_the_method": {"known_error": "This sort of defect wasn't checked systematically, but donors' levels deeper than 0.1 eV were 0.3 eV from measured ones on average, and anion vacancies' 0.5 eV."}}, "run_times": {"this_property": ["Our DFT code, r²SCAN single point (8 atoms, 4×4×4 k-mesh): 9 s on 4 vCPUs (AMD EPYC).", "Our DFT code, HSE06 single point with band energies (8 atoms, 75 k-points, bands at 1 k-point): 49 s on 16 vCPUs (AMD EPYC).", "Our DFT code, r²SCAN single point with band energies (8 atoms, 5×5×5 k-mesh, bands at 4 k-points): 9 s on 4 vCPUs (AMD EPYC).", "Our DFT code, r²SCAN DFPT Γ-point phonons, permittivity and Born charges with their ground state (8 atoms, 128 k-points, 432-point k-mesh for the density and further k-points of its own for the field's response): 92 s on 16 vCPUs (AMD EPYC).", "pydefect, finite-size charge corrections, 54 runs: 2 to 4 s each on 4 vCPUs, summing to 2.1 min.", "Its runs, timed or not, include those on the perfect crystal, and the semilocal search for the defect's structures."]}}